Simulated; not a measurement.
{"formula": "YCuMg14O16", "space_group": "P4/mmm", "property": "orbital make-up of the electronic states", "method": {"name": "r²SCAN, with Löwdin's projections of the states", "program": "our DFT code", "known_error": "In our tests on 61 crystals, our DFT code and VASP agreed within 0.05 eV on a centre and 1 point on a share nine times in ten, but another choice of orbitals often changes a share by 10 to 60% of itself, and typically moves a centre by 0.1 eV, or by 0.3 for an early metal's d and 0.7 for a metal's p."}, "notes": ["Our DFT code projects the states on free atoms' orbitals, made orthogonal by Löwdin's method, and our own script averages over energy, so counts and shares are approximate.", "A shell's centre is the mean energy of the middle 80% of its filled states, over all its element's atoms, and its marks are the means around their 10% and 90% points. Its count includes its share of the bonds, so a formally empty shell has one too.", "What a shell has below the lowest energy that is counted, as in the 2s bands of N, O and F, is left out, so its count can be short.", "Energies are from the valence-band top, and states are counted down to −12 eV. A shell may have gaps between its marks, so its centre is a mean and needn't be a level. Weight in a distant band can pull a mark far out, and the centre too.", "The shares of the highest filled and the lowest empty state are means over any states that are degenerate with them. Those within 0.3 eV can differ, since a flatter band nearby can outweigh that state.", "The d shell of Y is wide enough to take in part of the neighbours' states, so its weight in the filled states can be too high.", "The remaining notes are on the crystal's structure and ground state.", "r²SCAN binds monovalent Cu in oxides too weakly against divalent Cu and the metal, by about 0.1 eV for each Cu atom in our test against measurement. So it makes Cu₂O unstable against CuO and Cu, though the real one is stable.", "r²SCAN puts Cu's and Ag's filled d levels too high, so such a compound's gap is typically 0.8 to 1.5 eV too narrow, and can close."], "caution": "Some of these results are doubtful; see the notes after them.", "structure": {"cell": {"a": 8.586, "c": 4.268}, "sites": [["Y", "1a", 0, 0, 0], ["Cu", "1c", 0.5, 0.5, 0], ["Mg", "2f", 0, 0.5, 0], ["Mg", "4j", 0.2619, 0.2619, 0], ["Mg", "4m", 0.2652, 0, 0.5], ["Mg", "4o", 0.2563, 0.5, 0.5], ["O", "1b", 0, 0, 0.5], ["O", "1d", 0.5, 0.5, 0.5], ["O", "2e", 0, 0.5, 0.5], ["O", "4k", 0.2495, 0.2495, 0.5], ["O", "4l", 0.2577, 0, 0], ["O", "4n", 0.2347, 0.5, 0]], "relaxed_in": "r²SCAN", "starting_structure": "a calculated one from the Alexandria database"}, "values": {"filled_shells": {"Y 4d": {"electrons_per_atom": 1.4, "centre_eV": -7.37, "lower_mark_eV": -8.6, "upper_mark_eV": -5.6}, "Cu 3d": {"electrons_per_atom": 9.9, "centre_eV": -1.2, "lower_mark_eV": -3.2, "upper_mark_eV": -0.5}, "O 2p": {"electrons_per_atom": 5.4, "centre_eV": -6.01, "lower_mark_eV": -7.8, "upper_mark_eV": -4.7}}, "shares_within_0.3_eV_of_the_valence_band_top_percent": {"Cu 3d": 75, "O 2p": 20, "the rest": 6}, "shares_within_0.3_eV_of_the_conduction_band_bottom_percent": {"O 2p": 4, "the rest": 95}, "shares_of_the_highest_filled_state_percent": {"Cu 3d": 72, "O 2p": 21, "the rest": 7}, "shares_of_the_lowest_empty_state_percent": {"O 2p": 1, "the rest": 99}}, "ground_state": {"method": "r²SCAN", "program": "our DFT code", "energy_above_hull_meV_per_atom": 105, "magnetic_order": "none"}, "notes_on_the_results": {"notes": ["The rest of the states lies in shells that aren't named, such as most elements' outer s, or in no orbital, as between the atoms. At the conduction-band bottom it is so large that the named shells are a poor description. Most metals' empty p shells aren't projected on, so their neighbours' counts and shares take in part of that weight.", "The remaining notes are on the crystal's structure and ground state.", "Learned potentials relaxed some other structures of this formula and put them higher, and DFT didn't calculate them, so one may still be lower."]}, "run_times": {"this_property": ["Our DFT code, r²SCAN single point with density of states (32 atoms, 112 k-points, 637-point k-mesh for the density of states): 39 s on 16 vCPUs (Intel Xeon)."]}}